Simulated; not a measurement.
{"molecule": "nBuNH2", "what": "The cross section and rate for the ionisation of butylamine by electrons, with its polarisability, in the gas", "formula": "C4H11N", "smiles": "CCCCN", "about": "Each species is calculated as one molecule in vacuum, in its lowest form found. Molecules are chosen to fill series, and some have never been made.", "series": ["The ions of the primary amines RNH2, in the gas"], "method": {"structure": "The lowest form found of the neutral, a singlet, from starts that the learned potential OrbMol-v2 proposed. It was relaxed in ωB97X-D3(BJ), in PySCF.", "cross_section": "The binary-encounter-Bethe (BEB) model of Kim and Rudd (Phys. Rev. A 50, 3954), a formula with no fitted constant, on the binding and kinetic energies of Hartree–Fock orbitals from PySCF 2.15.1. Those are in def2-TZVP. The level with the largest share (100%) of the orbital that ωB97X-D3(BJ)'s ion lacks is moved to ωB97M-V's vertical ionisation energy, as is any that lies above that, and the others keep Hartree–Fock's energies, which are often too deep. The rates depend strongly on those levels, so they're rougher than the peak. It's the total over all the ions that a collision gives, but leaves out excitation followed by autoionisation. Orbitals of like energies are listed together.", "on_G₀W₀'s_levels": "The same sum, on ωB97X-D3(BJ)'s orbitals in that basis, with their binding energies from PySCF's G₀W₀ (density-fitted, by analytic continuation), and with no level moved. Each estimates a band of the photoelectron spectrum, without spin–orbit coupling, though beyond about 20 eV a real band often breaks up into satellites. Levels that DFT puts deeper than 40 eV only keep DFT's energies, and are marked so. A level's make-up is Löwdin's, in the free atoms' orbitals.", "dipole_and_polarisability": "ωB97M-V without its VV10 term, in PySCF, with all electrons in x2c-TZVPPall and diffuse functions. The polarisability is the electronic part alone, from the dipole in small static fields."}, "checks_against_measurements": ["On 13 measured peak cross sections of main-group molecules (etchants, CO2 and halides of Si, Ga, Ge and Sn), BEB on Hartree–Fock's levels is off by a mean of 1.54 Å² (20.6%), and it misses the limits that were set beforehand (20% in values, 50% in their differences, and 85% of those with the right sign). Its mean signed error is -9.8%, and its largest is 3.71 Å². Its differences between related molecules are 38% off, and 10 of the 11 that are clearly not zero have the right sign. On those 13, BEB on G₀W₀'s levels is off by 22.7%, and misses the limits too. On 7 more (alcohols, oxides of nitrogen and C2H2), which are too few to judge, the two are off by 12.5% and 20.6%, or 16.1% and 19.5% with a rough value for SiMe4.", "The rates, and the cross sections away from the peak, aren't checked.", "On 240 measured photoelectron bands up to 20 eV, of 50 small closed-shell molecules with no metal (matched in order), G₀W₀ is off by a mean of 0.24 eV (1.6%) and at most 1.0 eV, which passes the limit of 3% that was set beforehand. On 58 measured first bands of closed shells, many with heavy atoms, G₀W₀ is off by a mean of 0.15 eV (1.3%) and at most 0.5 eV, which passes the limit of 3% that was set beforehand. Radicals' aren't checked.", "On 16 measured polarisabilities (of hydrides, halides, three metallocenes and OsO4), ωB97M-V is off by a mean of 0.31 Å³ (3.6%), which passes the limit of 6% that was set beforehand, as do its trends. Its mean signed error is -2.2%, and its largest is 0.93 Å³. Its differences between related molecules are 11% off, and 23 of the 23 that are clearly not zero have the right sign."], "vertical_ionisation_energy_eV": {"ωB97M-V": 9.29, "PBE0-D3(BJ)": 9.05, "r²SCAN-D4": 8.88, "B2GP-PLYP-D3(BJ)": 9.25, "CCSD(T)": 9.35}, "Hartree–Fock_orbitals_[binding_eV,kinetic_eV,electrons]": [[10.4, 44.9, 2, "moved to the ionisation energy"], [12.6, 28.0, 2], [12.8, 31.9, 2], [13.2, 29.7, 2], [13.6, 37.3, 2], [14.3, 31.5, 2], [14.9, 28.7, 2], [15.9, 31.6, 2], [16.3, 32.5, 2], [16.9, 26.4, 2], [18.3, 27.9, 2], [21.5, 31.8, 2], [22.9, 37.6, 2], [26.0, 37.8, 2], [28.8, 36.0, 2], [31.9, 46.0, 2], [305.4, 435.9, 8], [422.7, 601.9, 2]], "BEB_cross_section_Å²": {"10 eV": 0.089, "12 eV": 0.351, "15 eV": 1.3, "20 eV": 4.08, "30 eV": 8.45, "50 eV": 12.3, "70 eV": 13.2, "100 eV": 12.9, "200 eV": 10.3, "500 eV": 6.06, "1000 eV": 3.68}, "its_peak": {"eV": 76, "Å²": 13.2}, "BEB_rate_coefficient_for_Maxwellian_electrons_m³_per_s": {"kT = 2 eV": {"value": 2.4e-16, "with_the_methods'_highest_and_lowest_ionisation_energies": [2.3e-16, 2.8e-16]}, "kT = 3 eV": {"value": 2e-15, "with_the_methods'_highest_and_lowest_ionisation_energies": [2e-15, 2.3e-15]}, "kT = 5 eV": {"value": 1.5e-14, "with_the_methods'_highest_and_lowest_ionisation_energies": [1.4e-14, 1.5e-14]}, "kT = 10 eV": {"value": 8.3e-14, "with_the_methods'_highest_and_lowest_ionisation_energies": [8.3e-14, 8.5e-14]}}, "on_G₀W₀'s_levels": {"G₀W₀_levels_[binding_eV,kinetic_eV,electrons,make-up]": [[9.5, 46.1, 2, "73% N 2p"], [12.0, 28.5, 2, "54% H 1s, 44% C 2p"], [12.2, 32.5, 2, "61% C 2p, 34% H 1s"], [12.7, 30.5, 2, "49% C 2p, 46% H 1s"], [12.7, 38.1, 2, "72% C 2p"], [13.5, 32.3, 2, "57% C 2p, 31% H 1s"], [14.2, 29.5, 2, "50% C 2p, 37% H 1s"], [15.1, 32.6, 4, "60% C 2p"], [15.9, 27.1, 2, "50% C 2p, 30% H 1s"], [17.2, 28.1, 2, "37% C 2p, 32% N 2p"], [19.5, 32.4, 2, "34% H 1s, 33% C 2p"], [20.6, 38.7, 2, "36% C 2s, 32% H 1s"], [23.0, 38.9, 2, "45% C 2s, 26% H 1s"], [25.1, 36.9, 2, "58% C 2s, 24% H 1s"], [27.8, 46.5, 2, "45% N 2s, 23% H 1s"], [279.5, 435.5, 8, "99% C 1s", "DFT's"], [391.5, 601.4, 2, "100% N 1s", "DFT's"]], "BEB_cross_section_Å²": {"10 eV": 0.0598, "12 eV": 0.305, "15 eV": 1.63, "20 eV": 4.83, "30 eV": 9.66, "50 eV": 13.6, "70 eV": 14.5, "100 eV": 14.1, "200 eV": 11.2, "500 eV": 6.53, "1000 eV": 3.95}, "its_peak": {"eV": 74, "Å²": 14.5}, "BEB_rate_coefficient_for_Maxwellian_electrons_m³_per_s": {"kT = 2 eV": 2.6e-16, "kT = 3 eV": 2.4e-15, "kT = 5 eV": 1.7e-14, "kT = 10 eV": 9.5e-14}, "agreement": "Its first level, at 9.48 eV, is 2% above ωB97M-V's vertical ionisation energy. Its peak is 10% above that on Hartree–Fock's levels, and its rate at kT = 3 eV is 16% above theirs."}, "in_ωB97M-V": {"dipole_moment_D": 1.36, "mean_polarisability_Å³": 9.41}, "atoms_in_ωB97X-D3(BJ)_Å": "C 0.000 0.000 0.000; C -1.404 -0.590 0.116; C -2.501 0.362 -0.363; C -3.909 -0.227 -0.248; N -5.002 0.639 -0.691; H 0.237 0.259 -1.045; H 0.094 0.922 0.598; H 0.768 -0.707 0.352; H -1.461 -1.529 -0.464; H -1.602 -0.872 1.166; H -2.311 0.643 -1.416; H -2.453 1.302 0.218; H -3.963 -1.165 -0.827; H -4.104 -0.509 0.802; H -5.005 1.503 -0.160; H -4.875 0.898 -1.664", "run_times": ["ωB97X-D3(BJ) relaxations of a neutral species, with its vibrations, and its single points in four functionals and with spin–orbit coupling, and its ions at that structure, its Hartree–Fock orbitals and its dipole in small fields, in PySCF (16 atoms): 389 s on 4 vCPUs (AMD EPYC).", "ωB97X-D3(BJ) single points of a neutral and its cation, with the neutral's Hartree–Fock orbitals and G0W0 levels, in PySCF (16 atoms): 48 s on 4 vCPUs (AMD EPYC)."]}